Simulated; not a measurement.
{"formula": "Ti2Si2AsSe", "space_group": "P4mm", "property": "relaxed structure and formation energy", "method": {"name": "r²SCAN", "program": "dft", "known_error": "On compounds other than oxides and halides in our tests, it missed measured formation enthalpies by 0.06 eV per atom and volumes by 1.6% on average. Its competing phases and elements may have used any of our builds. Put on one zero, their energies agreed within 0.13 meV per atom in nine of ten, but about one magnetic run in fifty ended in another state."}, "notes": ["A learned potential took the relaxation's first steps, and DFT finished it. No distortion of lower symmetry was looked for, except any that an order of spins or orbitals brings, so the crystal may be unstable against one.", "The hull is built from a list of measured and predicted phases of these elements, in the same method. Most of those were relaxed by a learned potential and then loosely by DFT, which in a few left the potential's cell as it was.", "In our tests the cohesive energies of 22 transition metals missed by 0.4 eV per atom on average, and a compound carries its elements' errors in proportion.", "The states at the Fermi level are averaged over about 0.1 eV.", "A label such as Ti1 counts that element's sites, in the structure's order.", "The TiSi₂ in the mixture lies 23 meV per atom below its usual form, which is in space group Fddd (COD 1532210).", "Our list of phases has no other structure of this formula, so none was compared."], "values": {"formation_energy_eV_per_atom": -0.781, "energy_above_hull_meV_per_atom": 43, "cohesive_energy_eV_per_atom": 4.8, "band_gap_eV": 0.0, "states_at_fermi_level_per_eV_per_atom": 0.34, "unenhanced_sommerfeld_coefficient_mJ_per_K2_per_mol_of_atoms": 0.8, "density_g_per_cm3": 5.32, "volume_Å3_per_atom": 15.92, "magnetic_order": "none", "dimensions_of_bonding": 3, "is_polar": true, "nearest_neighbours_Å": {"Si–Si": 2.46, "Ti–As": 2.61, "Ti–Se": 2.65}, "neighbours": {"Ti1": "4 Se at 2.65 Å, 4 Si at 2.68 Å, 1 As at 2.91 Å and 4 Ti at 3.48 Å", "Ti2": "4 As at 2.61 Å, 4 Si at 2.68 Å, 1 Se at 2.81 Å and 4 Ti at 3.48 Å", "Si": "4 Si at 2.46 Å and 4 Ti at 2.68 Å", "As": "5 Ti (4 at 2.61 and 1 at 2.91 Å) and 4 Se at 3.13 Å", "Se": "5 Ti (4 at 2.65 and 1 at 2.81 Å) and 4 As at 3.13 Å"}, "lowest_mixture_of_other_formulas": [{"formula": "Ti3AsSe3", "space_group": "P6_3/m", "share_of_atoms": 0.389, "formation_energy_eV_per_atom": -1.278, "structure_is_by_analogy": true}, {"formula": "TiAs", "space_group": "P6_3/mmc", "share_of_atoms": 0.222, "formation_energy_eV_per_atom": -1.06, "structure_is_from": "the Materials Project"}, {"formula": "Si", "share_of_atoms": 0.222}, {"formula": "TiSi2", "space_group": "Cmcm", "share_of_atoms": 0.167, "formation_energy_eV_per_atom": -0.547, "structure_is_from": "the Materials Project"}], "energy_above_that_mixture_meV_per_atom": 43}, "structure": {"cell": {"a": 3.483, "c": 7.874}, "sites": [["Ti", "1a", 0, 0, 0], ["Ti", "1b", 0.5, 0.5, 0.4815], ["Si", "2c", 0.5, 0, 0.7409], ["As", "1a", 0, 0, 0.37], ["Se", "1b", 0.5, 0.5, 0.1249]], "relaxed_in": "r²SCAN", "before_relaxation": {"source": "a calculated one from the Open Quantum Materials Database", "space_group": "P4mm", "cell": {"a": 3.491, "c": 7.859}, "sites": [["Ti", "1a", 0, 0, 0], ["Ti", "1b", 0.5, 0.5, 0.4825], ["Si", "2c", 0.5, 0, 0.7409], ["As", "1a", 0, 0, 0.3677], ["Se", "1b", 0.5, 0.5, 0.1268]]}}, "notes_on_the_results": {"notes": ["Through its 1 As and 4 Se, Ti1 shares edges with 8 Ti, and corners with 4 Ti (Ti–Se–Ti 136°). Through its 4 As and 1 Se, Ti2 shares edges with 8 Ti, and corners with 4 Ti (Ti–As–Ti 141°). That count leaves out Si.", "The formation energy is relative to ω-Ti (lower in r²SCAN than its usual form), diamond Si, black As (not its usual form) and trigonal Se.", "No lower state came from starting with parallel spins."]}, "run_times": {"relaxation_and_ground_state": ["The learned potential PET-MAD, first guess at the structure, which DFT may not use (6 atoms): 14 s on 4 vCPUs (AMD EPYC).", "r²SCAN single point, 5 runs (6 atoms): from 5 s (300 k-points, light settings) to 13 s (968 k-points) on 4 vCPUs (AMD EPYC), summing to 51 s.", "r²SCAN relaxation (6 atoms, 384 k-points, 6 steps): 20 s on 4 vCPUs (AMD EPYC).", "r²SCAN relaxation (6 atoms, 968 k-points, 4 steps): 8 s on 16 vCPUs (AMD EPYC).", "r²SCAN single point with band energies (6 atoms, 486 k-points, bands at 214 k-points): 19 s on 4 vCPUs (AMD EPYC).", "Together these used 9.1 vCPU-minutes."]}}